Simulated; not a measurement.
{"formula": "BaSrGaSi", "space_group": "Amm2", "property": "orbital make-up of the electronic states", "method": {"name": "r²SCAN, with Löwdin's projections of the states", "program": "our DFT code", "known_error": "In our tests on 61 crystals, our DFT code and VASP agreed within 0.05 eV on a centre and 1 point on a share nine times in ten, but another choice of orbitals often changes a share by 10 to 60% of itself, and typically moves a centre by 0.1 eV, or by 0.3 for an early metal's d and 0.7 for a metal's p."}, "notes": ["Our DFT code projects the states on free atoms' orbitals, made orthogonal by Löwdin's method, and our own script averages over energy, so counts and shares are approximate.", "A shell's centre is the mean energy of the middle 80% of its filled states, over all its element's atoms, and its marks are the means around their 10% and 90% points. Its count includes its share of the bonds, so a formally empty shell has one too.", "Energies are from the Fermi level, and states are counted down to −17 eV. A shell may have gaps between its marks, so its centre is a mean and needn't be a level. Weight in a distant band can pull a mark far out, and the centre too.", "Densities of states are of both spins, and are converged to about 5%, except beside narrow peaks and in dips. Those at the Fermi level are averaged over about 0.1 eV, so beside a steep edge they take in its tail.", "The rest of the states lies in shells that aren't named, such as most elements' outer s, or in no orbital, as between the atoms. Most metals' empty p shells aren't projected on, so their neighbours' counts and shares take in part of that weight.", "The empty d shells of Ba and Sr are projected on for the shares, and not for the counts.", "The d shells of Ba and Sr are wide enough to take in part of the neighbours' states, so their weight at the Fermi level can be too high.", "These states are calculated without spin–orbit coupling, which would split Ba 5p."], "structure": {"cell": {"a": 4.268, "b": 4.823, "c": 12.428}, "sites": [["Ba", "2a", 0, 0, 0], ["Sr", "2b", 0.5, 0, 0.2768], ["Ga", "2a", 0, 0, 0.7055], ["Si", "2b", 0.5, 0, 0.5888]], "relaxed_in": "r²SCAN", "starting_structure": "a calculated one from the Alexandria database"}, "values": {"filled_shells": {"Ba 5p": {"electrons_per_atom": 6.0, "centre_eV": -13.75, "lower_mark_eV": -13.9, "upper_mark_eV": -13.5}, "Ga 4s": {"electrons_per_atom": 1.4, "centre_eV": -5.85, "lower_mark_eV": -8.3, "upper_mark_eV": -2.7}, "Ga 4p": {"electrons_per_atom": 2.8, "centre_eV": -1.64, "lower_mark_eV": -6.2, "upper_mark_eV": -0.2}, "Si 3p": {"electrons_per_atom": 3.6, "centre_eV": -1.67, "lower_mark_eV": -5.0, "upper_mark_eV": -0.5}}, "states_at_the_fermi_level_per_eV_per_atom": 0.45, "mean_states_per_eV_per_atom_in_ranges_from_the_fermi_level": {"−1.5 to 0 eV": 0.72, "−0.3 to 0 eV": 0.68, "0 to 0.3 eV": 0.39, "0 to 1.5 eV": 0.57}, "shares_at_the_fermi_level_percent": {"Ga 4p": 34, "Sr 4d": 25, "Ba 5d": 21, "Si 3p": 14, "Ga 4s": 1, "the rest": 5}, "states_at_the_fermi_level_per_eV_per_atom_of_its_element": {"Ba 5d": 0.37, "Sr 4d": 0.45, "Ga 4s": 0.013, "Ga 4p": 0.61, "Si 3p": 0.24}}, "ground_state": {"method": "r²SCAN", "program": "our DFT code", "energy_above_hull_meV_per_atom": 33, "magnetic_order": "none"}, "notes_on_the_results": {"notes": ["Within 1.5 eV of the Fermi level the density of states, per eV and atom and averaged over about 0.1 eV, is highest (0.92) at +1.30 eV. Within 1.5 eV of the Fermi level it is lowest (0.37) at +0.15 eV."]}, "run_times": {"this_property": ["Our DFT code, r²SCAN single point with density of states, 2 runs (4 atoms, 8×8×8 k-mesh, 15×15×15 k-mesh for the density of states): 24 to 26 s each on 16 vCPUs (AMD EPYC).", "Of these, the runs added for the analysis of the shells (methods run: r²SCAN) used 6.9 vCPU-minutes.", "Of these, the runs added for the analysis of the Fermi level (methods run: r²SCAN) used 6.4 vCPU-minutes.", "A calculation may also rest on runs that weren't added for it."]}}